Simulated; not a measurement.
{"formula": "La2Pd2Au", "space_group": "P4/mbm", "property": "relaxed structure and formation energy", "method": {"name": "r²SCAN", "program": "dft", "known_error": "On alloys and other crystals with few anions or none in our tests, it missed measured formation enthalpies by 0.05 eV per atom and volumes by 1.5% on average. Its competing phases and elements may have used any of our builds. Put on one zero, their energies agreed within 0.13 meV per atom in nine of ten, but about one magnetic run in fifty ended in another state."}, "notes": ["A learned potential took the relaxation's first steps, and DFT finished it. No distortion of lower symmetry was looked for, except any that an order of spins or orbitals brings, so the crystal may be unstable against one.", "The values with spin–orbit coupling rest on a further run, with no atom moved. All the others leave it out.", "The hull is built from a list of measured and predicted phases of these elements, in the same method. Most of those were relaxed by a learned potential and then loosely by DFT, which in a few left the potential's cell as it was.", "In our tests the cohesive energies of 22 transition metals missed by 0.4 eV per atom on average, and a compound carries its elements' errors in proportion.", "The states at the Fermi level are averaged over about 0.1 eV.", "The formation energy is relative to double hcp La, fcc Pd (ferromagnetic in r²SCAN, unlike the real metal; the moments lower that metal by about 10 meV per Pd atom) and fcc Au."], "structure": {"cell": {"a": 7.776, "c": 3.923}, "sites": [["La", "4g", 0.1793, 0.6793, 0], ["Pd", "4h", 0.3734, 0.8734, 0.5], ["Au", "2b", 0, 0, 0.5]], "relaxed_in": "r²SCAN", "before_relaxation": {"source": "a calculated one from the Alexandria database", "space_group": "P4/mbm", "cell": {"a": 7.821, "c": 3.932}, "sites": [["La", "4g", 0.1778, 0.6778, 0], ["Pd", "4h", 0.3728, 0.8728, 0.5], ["Au", "2b", 0, 0, 0.5]]}}, "values": {"formation_energy_eV_per_atom": -0.874, "energy_above_hull_meV_per_atom": 15, "cohesive_energy_eV_per_atom": 4.77, "band_gap_eV": 0.0, "states_at_fermi_level_per_eV_per_atom": 0.76, "unenhanced_sommerfeld_coefficient_mJ_per_K2_per_mol_of_atoms": 1.79, "density_g_per_cm3": 9.63, "volume_Å3_per_atom": 23.73, "magnetic_order": "none", "formation_energy_with_spin_orbit_eV_per_atom": -0.873, "band_gap_with_spin_orbit_eV": 0.0, "states_at_fermi_level_with_spin_orbit_per_eV_per_atom": 0.74, "dimensions_of_bonding": 3, "is_polar": false, "nearest_neighbours_Å": {"Pd–Pd": 2.78, "La–Pd": 2.9, "Pd–Au": 3.07}, "neighbours": {"La": "6 Pd (2 at 2.90 and 4 at 3.11 Å) and 4 Au at 3.47 Å", "Pd": "1 Pd at 2.78 Å, 6 La (2 at 2.90 and 4 at 3.11 Å) and 2 Au at 3.07 Å", "Au": "4 Pd at 3.07 Å and 8 La at 3.47 Å"}, "shortest_distances_of_other_pairs_Å": {"La–La": 3.92, "Au–Au": 3.92}, "lowest_mixture_of_other_formulas": [{"formula": "La3Pd5", "space_group": "Fdd2", "share_of_atoms": 0.533, "formation_energy_eV_per_atom": -0.879, "structure_is_by_analogy": true}, {"formula": "La3Pd2Au3", "space_group": "Cmcm", "share_of_atoms": 0.267, "formation_energy_eV_per_atom": -0.9, "structure_is_from": "OQMD"}, {"formula": "LaAu", "space_group": "Cmcm", "share_of_atoms": 0.2, "formation_energy_eV_per_atom": -0.9, "structure_is_from": "the Materials Project"}], "energy_above_that_mixture_meV_per_atom": 15}, "notes_on_the_results": {"notes": ["Another structure of this formula, one built by analogy with a form of La₂Ni₂Au, in space group Cmmm, lies 11 meV per atom below the crystal. That structure has a formation energy of −0.885 eV per atom and 24.0 Å³ per atom, and is listed with 5 atoms in its primitive cell. On its own mesh of k-points, that structure's gap is zero in r²SCAN.", "The relaxed crystal is itself among the listed phases, one from Alexandria.", "No lower state came from starting with parallel or opposed spins."]}, "run_times": {"relaxation_and_ground_state": ["The learned potential PET-MAD, first guess at the structure, which DFT may not use (10 atoms): 8 s on 4 vCPUs (AMD EPYC).", "r²SCAN single point, 14 runs (10 atoms): from 18 s (160 k-points, light settings) to 61 s (160 k-points, spin-polarised, light settings) on 4 vCPUs (Intel Xeon), summing to 8.3 min.", "r²SCAN single point, 3 runs (20 atoms, 96 k-points, spin-polarised, light settings): 21 to 30 s each on 16 vCPUs (Intel Xeon), summing to 72 s.", "r²SCAN relaxation, 2 runs (10 atoms): 7 s (160 k-points, 5 steps) and 13 s (400 k-points, 4 steps) on 16 vCPUs (AMD EPYC).", "r²SCAN single point with band energies (10 atoms, 180 k-points, bands at 118 k-points): 16 s on 16 vCPUs (Intel Xeon).", "r²SCAN single point with density of states (10 atoms, 108 k-points, 864-point k-mesh for the density of states): 41 s on 4 vCPUs (Intel Xeon).", "r²SCAN+SOC single point with density of states (10 atoms, 108 k-points, 864-point k-mesh for the density of states): 25 s on 16 vCPUs (AMD EPYC).", "Together these used 72 vCPU-minutes."]}}